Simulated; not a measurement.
{"formula": "Ti3Nb2Co2", "space_group": "C2/m", "property": "orbital make-up of the electronic states", "method": {"name": "r²SCAN, with Löwdin's projections of the states", "program": "our DFT code", "known_error": "In our tests on 61 crystals, our DFT code and VASP agreed within 0.05 eV on a centre and 1 point on a share nine times in ten, but another choice of orbitals often changes a share by 10 to 60% of itself, and typically moves a centre by 0.1 eV, or by 0.3 for an early metal's d and 0.7 for a metal's p."}, "notes": ["Our DFT code projects the states on free atoms' orbitals, made orthogonal by Löwdin's method, and our own script averages over energy, so counts and shares are approximate.", "A shell's centre is the mean energy of the middle 80% of its filled states, over all its element's atoms, and its marks are the means around their 10% and 90% points. Its count includes its share of the bonds, so a formally empty shell has one too.", "Energies are from the Fermi level, and states are counted down to −12 eV, or −17 for Ti 3d and Nb 4d. A shell may have gaps between its marks, so its centre is a mean and needn't be a level. Weight in a distant band can pull a mark far out, and the centre too.", "Densities of states are of both spins, and are converged to about 5%, except beside narrow peaks and in dips. Those at the Fermi level are averaged over about 0.1 eV, so beside a steep edge they take in its tail.", "The rest of the states lies in shells that aren't named, such as most elements' outer s, or in no orbital, as between the atoms. Most metals' empty p shells aren't projected on, so their neighbours' counts and shares take in part of that weight.", "The remaining notes are on the crystal's structure and ground state.", "r²SCAN puts the magnetic metals Cr, Fe and Co too low in energy beside many of their compounds, so one that has been made can seem unstable, most of all where that element is among its competing phases.", "r²SCAN can give a metal moments that are too large, or that the real one lacks, and can choose the wrong order."], "caution": "The crystal's structure or ground state is in some doubt; see the notes after the results.", "values": {"filled_shells": {"Ti 3d": {"electrons_per_atom": 2.9, "centre_eV": -1.91, "lower_mark_eV": -3.6, "upper_mark_eV": -0.4}, "Nb 4d": {"electrons_per_atom": 4.4, "centre_eV": -2.02, "lower_mark_eV": -3.8, "upper_mark_eV": -0.5}, "Co 3d": {"electrons_per_atom": 7.9, "centre_eV": -2.42, "lower_mark_eV": -3.5, "upper_mark_eV": -1.2}}, "states_at_the_fermi_level_per_eV_per_atom": 0.61, "mean_states_per_eV_per_atom_in_ranges_from_the_fermi_level": {"−1.5 to 0 eV": 1.0, "−0.3 to 0 eV": 0.7, "0 to 0.3 eV": 0.77, "0 to 1.5 eV": 1.27}, "shares_at_the_fermi_level_percent": {"Ti 3d": 42, "Nb 4d": 26, "Co 3d": 15, "the rest": 16}, "states_at_the_fermi_level_per_eV_per_atom_of_its_element": {"Ti 3d": 0.6, "Nb 4d": 0.56, "Co 3d": 0.33}}, "structure": {"cell": {"a": 10.418, "b": 2.942, "c": 7.779, "beta": 115.46}, "sites": [["Ti", "2a", 0, 0, 0], ["Ti", "4i", 0.1116, 0, 0.4444], ["Nb", "4i", 0.3468, 0, 0.1723], ["Co", "4i", 0.3331, 0, 0.7601]], "relaxed_in": "r²SCAN", "starting_structure": "a calculated one from the Alexandria database"}, "ground_state": {"method": "r²SCAN", "program": "our DFT code", "energy_above_hull_meV_per_atom": 123, "magnetic_order": "ferromagnetic", "kind_of_order_is_decided_in_this_method": false}, "notes_on_the_results": {"notes": ["Within 1.5 eV of the Fermi level the density of states, per eV and atom and averaged over about 0.1 eV, is highest (1.65) at +1.10 eV. Within 1.5 eV of the Fermi level it is lowest (0.61) at −0.05 eV.", "The remaining notes are on the crystal's structure and ground state.", "The magnetic order is undecided, since the lowest states are too close to rank with confidence."]}, "run_times": {"this_property": ["Our DFT code, r²SCAN single point with density of states (7 atoms, 13×13×13 k-mesh, 24×24×24 k-mesh for the density of states, spin-polarised): 4.7 min on 16 vCPUs (AMD EPYC)."]}}